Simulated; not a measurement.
{"material": "amorphous SiO₂/largely crystalline HfO₂ with an oxide layer of 50% La and 50% Sc", "family": "dipole layers between amorphous silica and largely crystalline hafnia", "design": {"dopant": "La", "codopant": "Sc", "share": 50}, "added_cations_1e14_per_cm2": {"La": 3.63, "Sc": 3.63}, "method": "Learned potentials made this structure. NEP89 quenched the two films, and PET-MAD relaxed them, and then, with every mass set to 25 u, melted the middle of the stack at 5000 K, held it at 3200 K for 4.5 ps, cooled it to 1400 K in 9 ps and then to 100 K, and relaxed it. r²SCAN at 500 eV (PAW, Γ point, dipole correction) then relaxed it for up to 12 steps, towards 0.12 eV/Å. Atoms tagged 0 stayed where the potentials put them, and those tagged 2 moved as one body. The undoped stacks' and crystalline oxides' values were calculated beforehand in the DFT code, with the same PAW files. A threshold shift is the vacuum step of a blank, which is the same stack with a layer of HfO₂, less this stack's.", "check_against_measurements": "This method missed its check: for six elements, differences between mean shifts were 0.32 V off, where 0.25 was allowed and predicting no change gives 0.44. That supports a large change's direction, and not its size. The other quantities are unchecked. Measured with Sc alone, in other stacks: −0.05 V for a whole film of its oxide, with fixed charge taken out (Adachi et al., ECS Transactions 11(4), 157, 2007).", "limits": "There is no silicon channel, gate metal or fixed charge, and the layer was put at the interface by hand. The potentials have no explicit long-range electrostatics. PET-MAD's energies favour large dipoles more than r²SCAN's do, so it probably exaggerates differences between layers. The slab's free faces can set its gap. The melt's height is fixed by an assumed volume for each oxide, which the added thickness mostly repeats.", "note": "This is one small glass. Its step scatters from glass to glass by 0.6 to 1.2 V, depending on the layer, so only the mean of many is a prediction. A state's shares are as the DFT code divides it among the atoms, and another division would give other shares.", "zero_of_the_shifts": "The blank only adds HfO₂ to HfO₂, which should shift nothing, yet its vacuum step lies 0.26 ± 0.05 V from that of the stack with no layer, for an unknown cause. So the zero of these shifts is unsure by about that much, and those from the blank were mostly more negative than the measured ones.", "threshold_shift_of_all_cells_V": {"mean": -0.437, "standard_error": 0.065, "cells": 128, "mean_from_the_stack_with_no_layer": -0.172}, "r2SCAN": {"vacuum_step_hafnia_less_silica_eV": -1.673, "slab_gap_eV": 4.226, "highest_filled_state_shares": {"O": 0.95, "Si": 0.0, "Hf": 0.05, "Sc": 0.0, "La": 0.0}, "lowest_empty_state_shares": {"O": 0.36, "Si": 0.0, "Hf": 0.34, "Sc": 0.18, "La": 0.11}, "threshold_shift_V": 0.397, "largest_force_left_eV_per_angstrom": 0.488, "dopants": {"La": {"effective_coordination_number": 5.53, "oxygen_bond_angstrom": 2.433, "share_of_its_oxygens_on_Si": 0.39, "share_of_its_oxygens_on_Hf": 0.65}, "Sc": {"effective_coordination_number": 4.54, "oxygen_bond_angstrom": 2.055, "share_of_its_oxygens_on_Si": 0.42, "share_of_its_oxygens_on_Hf": 0.63}}, "Si_O_Si_bridges": 40, "oxygens_on_one_Si": 16, "O_O_bonds": 0}, "structure_from_the_learned_potentials": {"cell_angstrom": [10.5, 10.5, 29.0], "elements": "O O O O O O Si O Si Si Si O O O O O Si Si Si O O O O O O Si Si Si O O O Si O O O O Si O O O O Si O O O O Si Si O O Si Si O O Si O O O O O Si Si Si Si O O O Si O O O Si O O Hf O O Hf Hf Hf O O O Hf O O O O Hf O O O Hf O O Hf O O O O Hf O Hf O O Hf O O O O O O Hf Hf Hf O Hf Hf O O O Hf Hf O Hf O O O Hf O Hf O O O O O O O O Hf Hf O O Hf Sc O La O O Sc O O Sc O O O O La Sc O O La La O", "tags": "01000110010010111010110110011101111010000110111101110000110000011010101022221112112112212212212122211122122221112211111112221112121121212122221111111111111111111111", "positions_angstrom": [[2.609, 7.785, 8.163], [6.78, 4.507, 12.295], [5.663, 5.964, 8.38], [4.306, 8.141, 6.215], [8.296, 1.01, 6.051], [6.605, 7.953, 11.697], [9.578, 9.439, 12.617], [8.242, 5.737, 7.375], [5.286, 4.387, 8.314], [9.207, 2.449, 10.953], [10.488, 8.053, 6.329], [6.395, 3.799, 7.304], [5.718, 0.008, 12.667], [2.153, 3.563, 5.595], [5.495, 3.867, 9.851], [1.144, 9.717, 9.476], [2.284, 5.93, 10.813], [8.825, 5.439, 5.888], [1.26, 8.146, 9.016], [3.838, 4.085, 7.652], [4.917, 0.731, 10.273], [3.688, 6.628, 11.166], [0.274, 1.742, 5.885], [7.578, 2.535, 10.725], [5.283, 3.119, 17.632], [6.728, 1.001, 6.382], [0.624, 3.317, 6.129], [7.993, 7.734, 14.644], [7.838, 7.131, 9.565], [9.096, 8.86, 11.169], [6.477, 1.127, 8.009], [5.877, 0.106, 9.138], [1.689, 5.45, 12.264], [7.075, 9.734, 9.788], [5.142, 2.54, 12.075], [6.797, 8.0, 7.399], [0.94, 3.487, 9.247], [1.538, 8.068, 5.811], [9.853, 0.628, 8.079], [2.889, 5.972, 6.14], [6.051, 10.086, 5.958], [4.163, 4.179, 17.064], [1.414, 1.902, 9.333], [4.785, 4.361, 5.235], [3.253, 0.497, 12.447], [1.995, 4.606, 9.833], [4.68, 0.977, 11.872], [0.354, 0.639, 9.363], [9.567, 6.902, 5.591], [10.011, 3.538, 10.037], [7.639, 8.409, 10.555], [8.018, 4.958, 13.272], [9.976, 4.324, 5.559], [4.895, 9.647, 8.279], [7.15, 6.618, 8.192], [6.222, 2.207, 5.398], [4.606, 5.638, 17.77], [1.236, 7.147, 10.314], [7.487, 4.775, 5.126], [0.604, 3.731, 7.683], [3.409, 4.463, 6.118], [5.507, 8.925, 6.961], [6.265, 3.812, 5.684], [6.266, 3.389, 11.21], [2.622, 1.162, 16.064], [0.049, 7.833, 7.98], [3.926, 4.349, 15.501], [2.859, 7.511, 6.579], [9.192, 5.592, 12.389], [9.984, 9.557, 5.98], [9.83, 0.969, 10.59], [9.77, 0.587, 6.472], [8.8, 3.545, 21.86], [1.807, 8.796, 21.867], [7.051, 10.21, 22.346], [3.551, 1.15, 23.874], [9.485, 2.732, 12.484], [5.314, 5.914, 19.671], [1.799, 10.247, 19.422], [5.302, 2.297, 23.448], [8.093, 0.044, 17.527], [8.53, 3.914, 14.417], [3.556, 8.841, 23.825], [6.975, 1.766, 17.155], [2.702, 3.733, 17.748], [1.804, 6.074, 22.058], [7.053, 6.401, 23.87], [0.188, 0.508, 17.988], [7.052, 4.96, 22.344], [1.803, 3.546, 21.863], [8.78, 0.204, 13.228], [5.306, 3.543, 21.861], [3.552, 10.209, 22.349], [9.367, 8.627, 18.836], [8.802, 8.794, 21.864], [1.244, 2.08, 17.269], [0.054, 6.4, 23.872], [5.301, 0.823, 22.06], [7.053, 1.151, 23.87], [8.0, 1.516, 15.379], [4.098, 10.278, 16.475], [8.108, 3.491, 17.372], [8.802, 2.298, 23.445], [3.554, 3.592, 23.819], [3.622, 4.757, 20.188], [1.805, 7.545, 23.45], [1.803, 0.824, 22.059], [0.052, 1.152, 23.872], [3.554, 6.399, 23.87], [0.203, 3.428, 18.595], [10.331, 5.282, 20.274], [3.713, 10.213, 20.237], [0.053, 10.211, 22.348], [3.553, 4.96, 22.344], [8.705, 7.096, 19.81], [3.404, 9.384, 14.798], [5.379, 9.186, 19.424], [9.675, 2.001, 14.31], [0.118, 0.134, 15.259], [4.894, 8.654, 17.469], [6.717, 7.466, 19.629], [5.303, 7.546, 23.446], [1.803, 2.297, 23.448], [0.052, 8.842, 23.823], [8.737, 3.868, 19.276], [4.084, 7.507, 19.657], [7.048, 10.057, 20.247], [8.802, 0.821, 22.057], [1.621, 4.751, 19.362], [5.301, 8.794, 21.861], [1.871, 0.122, 14.025], [7.544, 6.186, 14.345], [5.303, 6.072, 22.055], [0.048, 10.401, 20.354], [7.05, 8.843, 23.82], [2.353, 9.245, 17.805], [7.053, 3.594, 23.822], [8.811, 7.831, 16.039], [0.05, 3.593, 23.819], [0.052, 4.961, 22.345], [8.803, 7.546, 23.449], [8.804, 6.073, 22.058], [2.364, 1.561, 19.011], [8.77, 0.168, 19.443], [0.191, 6.629, 12.93], [1.219, 1.945, 13.627], [4.731, 8.205, 12.657], [0.299, 3.106, 15.774], [5.631, 0.796, 15.737], [6.89, 0.194, 14.247], [7.046, 4.871, 20.192], [8.746, 5.8, 18.376], [3.24, 7.414, 17.851], [1.639, 6.274, 18.225], [7.891, 1.995, 19.332], [9.183, 8.118, 13.561], [5.349, 0.556, 18.334], [2.099, 4.031, 14.136], [9.696, 9.583, 16.758], [0.609, 5.823, 14.65], [0.702, 9.41, 12.795], [9.446, 5.197, 16.208], [4.5, 2.149, 19.781], [6.722, 8.71, 14.513]]}, "structure_after_r2SCAN": {"cell_angstrom": [10.5, 10.5, 29.0], "elements": "O O O O O O Si O Si Si Si O O O O O Si Si Si O O O O O O Si Si Si O O O Si O O O O Si O O O O Si O O O O Si Si O O Si Si O O Si O O O O O Si Si Si Si O O O Si O O O Si O O Hf O O Hf Hf Hf O O O Hf O O O O Hf O O O Hf O O Hf O O O O Hf O Hf O O Hf O O O O O O Hf Hf Hf O Hf Hf O O O Hf Hf O Hf O O O Hf O Hf O O O O O O O O Hf Hf O O Hf Sc O La O O Sc O O Sc O O O O La Sc O O La La O", "tags": "01000110010010111010110110011101111010000110111101110000110000011010101022221112112112212212212122211122122221112211111112221112121121212122221111111111111111111111", "positions_angstrom": [[2.609, 7.785, 8.163], [6.754, 4.411, 12.067], [5.663, 5.964, 8.38], [4.306, 8.141, 6.215], [8.296, 1.01, 6.051], [6.548, 7.892, 11.672], [9.28, 9.326, 12.687], [8.242, 5.737, 7.375], [5.286, 4.387, 8.314], [9.078, 2.357, 10.892], [10.488, 8.053, 6.329], [6.395, 3.799, 7.304], [5.319, -0.297, 12.544], [2.153, 3.563, 5.595], [5.411, 3.762, 9.806], [1.134, 9.702, 9.499], [2.095, 5.882, 10.872], [8.825, 5.439, 5.888], [1.259, 8.143, 9.005], [3.838, 4.085, 7.652], [4.799, 0.754, 10.188], [3.592, 6.359, 11.153], [0.274, 1.742, 5.885], [7.472, 2.326, 10.579], [4.539, 2.525, 17.483], [6.728, 1.001, 6.382], [0.624, 3.317, 6.129], [7.552, 7.49, 14.613], [7.826, 7.125, 9.557], [9.001, 8.773, 11.203], [6.477, 1.127, 8.009], [5.848, 0.124, 9.133], [1.456, 5.604, 12.357], [7.019, 9.745, 9.826], [5.222, 2.346, 12.087], [6.797, 8.0, 7.399], [0.826, 3.435, 9.253], [1.538, 8.068, 5.811], [9.853, 0.628, 8.079], [2.889, 5.972, 6.14], [6.051, 10.086, 5.958], [3.376, 3.498, 16.833], [1.359, 1.879, 9.364], [4.785, 4.361, 5.235], [3.0, 0.779, 12.351], [1.807, 4.533, 9.958], [4.52, 0.889, 11.785], [0.32, 0.607, 9.384], [9.567, 6.902, 5.591], [9.856, 3.446, 9.96], [7.554, 8.383, 10.54], [7.8, 4.924, 13.201], [9.976, 4.324, 5.559], [4.895, 9.647, 8.279], [7.15, 6.618, 8.192], [6.222, 2.207, 5.398], [3.59, 4.987, 17.553], [1.213, 7.149, 10.281], [7.487, 4.775, 5.126], [0.604, 3.731, 7.683], [3.409, 4.463, 6.118], [5.507, 8.925, 6.961], [6.265, 3.812, 5.684], [6.211, 3.225, 11.108], [2.088, 0.423, 15.857], [0.049, 7.833, 7.98], [3.346, 3.644, 15.249], [2.859, 7.511, 6.579], [9.099, 5.64, 12.592], [9.984, 9.557, 5.98], [9.8, 0.905, 10.625], [9.77, 0.587, 6.472], [7.798, 2.66, 21.686], [0.805, 7.911, 21.693], [6.048, 9.325, 22.171], [2.548, 0.265, 23.7], [9.217, 2.778, 12.419], [4.245, 5.178, 19.446], [0.724, 9.649, 19.301], [4.3, 1.412, 23.274], [7.393, -0.281, 17.176], [8.198, 3.937, 14.429], [2.554, 7.956, 23.651], [6.374, 1.524, 16.893], [1.952, 2.944, 17.428], [0.802, 5.189, 21.883], [6.051, 5.516, 23.695], [-0.745, 0.034, 18.059], [6.05, 4.075, 22.17], [0.801, 2.661, 21.689], [8.441, 0.12, 13.148], [4.303, 2.658, 21.687], [2.55, 9.324, 22.174], [8.176, 8.187, 18.506], [7.8, 7.909, 21.689], [0.426, 1.397, 16.934], [-0.948, 5.515, 23.698], [4.299, -0.062, 21.886], [6.051, 0.266, 23.696], [7.377, 1.517, 15.12], [3.686, 9.76, 16.153], [7.324, 3.277, 17.254], [7.799, 1.412, 23.271], [2.552, 2.707, 23.645], [2.702, 3.879, 20.0], [0.802, 6.66, 23.275], [0.801, -0.061, 21.885], [-0.95, 0.267, 23.698], [2.552, 5.514, 23.696], [-0.716, 2.715, 18.124], [9.537, 4.01, 20.168], [2.694, 9.455, 20.036], [-0.95, 9.326, 22.174], [2.551, 4.075, 22.169], [7.474, 6.889, 19.685], [3.175, 9.018, 14.313], [4.279, 8.447, 19.17], [9.154, 1.918, 14.223], [-0.56, 0.142, 15.512], [3.56, 8.024, 17.241], [5.563, 6.767, 19.238], [4.301, 6.661, 23.271], [0.8, 1.412, 23.273], [-0.95, 7.957, 23.649], [7.798, 3.37, 19.218], [2.985, 6.76, 19.453], [6.108, 9.254, 20.018], [7.8, -0.064, 21.883], [0.738, 3.66, 19.16], [4.299, 7.909, 21.686], [1.755, -0.015, 13.739], [6.913, 6.148, 13.961], [4.301, 5.187, 21.881], [-1.037, 9.554, 20.207], [6.048, 7.958, 23.646], [0.676, 8.32, 17.836], [6.05, 2.709, 23.647], [8.335, 7.249, 15.994], [-0.952, 2.708, 23.644], [-0.95, 4.076, 22.171], [7.801, 6.661, 23.274], [7.801, 5.188, 21.883], [1.427, 0.991, 18.88], [7.778, -0.354, 19.164], [0.029, 6.72, 13.266], [0.72, 1.622, 13.571], [4.711, 7.64, 12.719], [-0.154, 2.88, 15.594], [5.118, 0.473, 15.539], [6.482, 0.003, 14.103], [5.966, 4.117, 20.007], [8.043, 5.37, 18.664], [1.958, 6.728, 17.73], [0.619, 5.272, 18.087], [6.898, 1.475, 19.055], [8.806, 8.107, 13.718], [4.434, -0.243, 18.102], [1.523, 3.808, 13.954], [9.158, 9.13, 16.708], [0.43, 5.76, 14.91], [0.396, 9.167, 12.962], [9.166, 4.874, 16.48], [3.68, 1.407, 19.523], [6.351, 8.556, 14.644]]}, "run_times": ["melt and quench of 2 cells with the learned potential PET-MAD, 64 runs (164 atoms): 2,180 to 5,998 s each on 4 vCPUs (AMD EPYC, Intel Xeon).", "r²SCAN relaxation, 128 runs (164 atoms): 141 to 934 s each on 16 vCPUs (AMD EPYC, Intel Xeon).", "HSE06 single point, 4 runs (164 atoms): 595 to 769 s each on 16 vCPUs (AMD EPYC, Intel Xeon)."]}